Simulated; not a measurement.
{"formula": "Cs2NbIBr5", "space_group": "I4mm", "property": "refractive index and optical absorption", "method": {"name": "r²SCAN+rVV10 by independent particles, moved to HSE06's gap, without excitons, local fields, phonons or spin–orbit coupling", "program": "dft", "known_error": "We have no test on magnets, and in our tests on 54 other crystals with direct gaps over 1.2 eV, it missed the refractive index measured below the gap by 3% on average."}, "notes": ["Spin–orbit coupling, which is left out, may change the gap and this spectrum.", "The onsets share the error of HSE06's gap. In our one test on a magnet of a 4d or 5d metal HSE06's gap was about 2 eV wider than the measured one, and in 44 magnetic insulators of 3d metals it missed by 0.7 eV on average.", "Coordinates of k are in the reciprocal axes of the conventional cell.", "The remaining notes are on the crystal's structure and ground state.", "Without a U, the gap in r²SCAN+rVV10 of a compound with moments on an open d shell can be several times too narrow.", "r²SCAN+rVV10 can choose the wrong magnetic order, or give one to a crystal that really has none."], "caution": "Some of these results are doubtful; see the notes after them.", "structure": {"cell": {"a": 7.657, "c": 10.942}, "sites": [["Cs", "4b", 0, 0.5, 0], ["Nb", "2a", 0, 0, 0.2487], ["I", "2a", 0, 0, 0.5062], ["Br", "2a", 0, 0, 0.0107], ["Br", "8c", 0.2379, 0.2379, 0.2509]], "relaxed_in": "r²SCAN+rVV10", "starting_structure": "a calculated one from the Alexandria database"}, "values": {"refractive_index_at_long_wavelengths": 2.05, "electronic_permittivity": 4.21, "refractive_index_at_589_nm": 1.96, "refractive_index_at_589_nm_by_polarisation": {"across c": 1.98, "along c": 1.91}, "birefringence_at_long_wavelengths": 0.062, "birefringence_at_589_nm": 0.091, "abbe_number": null, "onset_of_direct_absorption_at_1_per_μm_eV": 1.57, "onset_above_band_gap_eV": 0.38, "onset_of_direct_absorption_at_10_per_μm_eV": 1.63, "direct_absorption_at_589_nm_per_μm": 0, "efficiency_of_an_ideal_solar_cell_0.5_μm_thick_by_direct_absorption_percent": 11.0}, "ground_state": {"method": "r²SCAN+rVV10", "program": "dft", "energy_above_hull_meV_per_atom": 5, "magnetic_order": "ferromagnetic", "kind_of_order_is_decided_in_this_method": false}, "notes_on_the_results": {"notes": ["Every transition is moved up by 1.04 eV, which makes the least direct gap 1.20 eV, as in HSE06. That is also its band gap.", "The transition across r²SCAN+rVV10's least direct gap, at the zone-boundary point k = (0, 0, 1), is forbidden or nearly so: its Kane energy 2|p|²/m is under 0.01 eV. The first transition at that point whose mean Kane energy is 1 eV or more lies 2.43 eV higher.", "Direct absorption that is under 1 per μm, but can still matter in a thick piece, begins at the least direct gap of 1.20 eV.", "The polarisations' onsets lie close together: their spread, from where one reaches 1 per μm to where all do, is 0.06 eV.", "Up to 8 eV, the mean ε₂, smoothed by 0.1 eV, has peaks of 2.6 at 1.7 eV, 3.1 at 4.4 eV and 3.2 at 6.1 eV.", "The mean index rises by 0.3752 from 656 to 486 nm, for an Abbe number of 2.6, which doesn't count, since the crystal absorbs at or near those wavelengths.", "Sunlight (AM1.5G) offers 40.2 mA/cm² above the band gap of 1.20 eV, of which a film 500 nm thick on a mirror, with no reflection at its front, absorbs 13.7. With only the radiative loss of a perfect absorber with that gap, a film's efficiency would be 11.0%. That is as uncertain as the absorption near the edge.", "The shift exceeds the gap that it corrects, so the strength of the absorption near the edge is uncertain. Where that absorption is strong, the index is uncertain too, even at long wavelengths. In a magnet one shift for all transitions is crude, and those within an ion's own shell, which colour many such crystals, are missing. Its magnetic order, with its orbitals, has less symmetry than the given structure, and so adds to any difference between polarisations. Domains, or warmth, would average that part out. If p, d or f levels of I form a band edge, spin–orbit coupling mixes them, which can brighten a weak or forbidden transition, though not one that parity forbids.", "The order of its spins splits polarisations that the given structure makes alike, so the spread of the onsets is unsure, and the birefringence may owe something to that order.", "The remaining notes are on the crystal's structure and ground state.", "The magnetic order is undecided, since the lowest states are too close to rank with confidence.", "A distortion to a lower symmetry strains the crystal by up to 0.2% and shifts atoms by up to 0.01 Å, which is averaged out in the structure that is given."]}, "run_times": {"this_property": ["HSE06 single point with band energies (9 atoms, 3×3×3 k-mesh, bands at 5 k-points, spin-polarised): 39 s on 16 vCPUs (Intel Xeon).", "r²SCAN+rVV10 single point with independent-particle optics (9 atoms, 5×5×5 k-mesh, 102 bands, k·p interpolation between the k-points, spin-polarised): 2.1 min on 16 vCPUs (Intel Xeon).", "r²SCAN+rVV10 single point with independent-particle optics (9 atoms, 5×5×5 k-mesh, 1 k-point for the optics, 18 empty bands, spin-polarised): 44 s on 16 vCPUs (Intel Xeon).", "Together these used 55 vCPU-minutes."]}}